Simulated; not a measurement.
{"reaction": "PH2(NEt2) → PH2(NHEt) + C2H4", "what": "Loss of an alkene from NEt2 in (diethylamino)phosphine, in the gas", "ligands": {"NEt2": "diethylamido", "NHEt": "ethylamido"}, "about": "Each species is calculated as one uncharged molecule in vacuum, in its lowest form found, whatever its form in a real solid, liquid or vapour. Molecules are chosen to fill series, and some have never been made.", "series": ["Loss of an alkene from NEt2 in MH2(NEt2), in the gas", "Loss of an alkene from X in PH2X, in the gas"], "method": {"program": "The DFT code, in Gaussian basis sets, with all electrons and scalar relativity (X2C).", "structures": "Shapes, conformers and spins were searched with the learned potential OrbMol-v2. The lowest few of each spin were then relaxed in PBE0-D3(BJ), which also gave the harmonic vibrations. That used x2c-TZVPPall on C and H, and the energies' basis on other atoms.", "energies": "Single points on those structures, each with a search for lower electronic states, in x2c-TZVPPall (quadruple zeta from K on) with added diffuse functions, and with no counterpoise correction. Open shells are unrestricted, and so is a singlet where that lowers it. Each species has the spin that is lowest in ωB97M-V, which is the main method. ωB97M(2) is a double hybrid.", "CCSD(T)": "On restricted Hartree–Fock orbitals, in x2c-TZVPPall, plus MP2's change on going to x2c-QZVPPall with added diffuse functions. Hf to Hg instead have cc-pwCVTZ-PP and cc-pwCVQZ-PP, with core potentials. The valence is correlated, with any shells just under it, and the rest is frozen. It isn't extrapolated to a complete basis.", "thermal_terms": "An ideal gas at 1 bar, of rigid rotors with PBE0-D3(BJ)'s unscaled harmonic vibrations. The entropy of modes under about 100 cm⁻¹ is damped by Grimme's formula. Only one conformer counts, so entropies and free energies of floppy molecules are rough. All the methods share these terms, and the spin–orbit shift.", "charges_and_bond_orders": "Intrinsic charges and spin populations come from the DFT code's own form of intrinsic atomic orbitals, and bond orders are Wiberg–Mayer indices in similar orbitals.", "spin_orbit_coupling": "Only degenerate radicals' first-order lowering is counted, from their PBE0 orbitals, or for a free atom from the DFT code's built-in PBE atom."}, "check_against_measurements": "This kind of step is unchecked, as the check had no such case. On 16 measured enthalpies of reductive elimination (of H2, CH4, SiH4 or a halogen, mostly from groups 13 and 14), ωB97M-V is off by a mean of 11 kJ/mol (3.7%), and passes the marks that were set beforehand.", "check_of_the_search": "Of 139 random reactions that were searched again, with 2.5 times the effort and other random starts, 0 of 263 species and 2 of 32 saddles came out over 4 kJ/mol lower. The largest fall in a barrier was 41 kJ/mol (13%). The reaction enthalpies moved by a mean of 0.1 kJ/mol (0.04%). That leaves out 1 whose repeat hadn't ended.", "products_less_reactants": {"enthalpy_at_298_K_kJ_per_mol": {"ωB97M-V": 72.6, "PBE0-D3(BJ)": 85.7, "r²SCAN-D4": 76.7, "ωB97M(2)": 75.2, "CCSD(T)": 70.4}, "agreement": "The 5 values agree on its sign. They span 15 kJ/mol, or 21% of ωB97M-V's.", "its_parts_kJ_per_mol": {"ωB97M-V electronic energy": 82.9, "spin–orbit shift": 0.0, "PBE0-D3(BJ) zero-point energy": -14.2, "heating to 298 K": 3.8}, "PBE0-D3(BJ)_entropy_at_298_K_J_per_mol_K": 165, "ωB97M-V_Gibbs_energy_at_1_bar_kJ_per_mol": {"298 K": 24, "500 K": -11, "700 K": -44}, "D3(BJ)_dispersion's_part_of_PBE0's_value_kJ_per_mol": 13.3}, "barrier": {"path": "One step, in the reactant's spin, in which a hydrogen moves from the alkyl group's second carbon to the ligand's donor atom, whose bond to that group breaks. No other mechanism was searched, and one may be faster.", "search": "It's the lowest found in 32 tries with the learned potential OrbMol-v2, refined in PBE0-D3(BJ). Only the potential's own saddle, which lies close by, was followed downhill to both sides.", "check_against_measurements": "This kind of step is unchecked, as the check had no such case. A check on 9 measured activation energies (of β-hydride elimination from alkyls of B, Al and Ga, and of the decay of SiH4, Si2H6 and GeH4) missed its marks, as only 5 gave a saddle in PBE0. With ωB97M-V added for such saddles, 9 of the same cases give one, and ωB97M-V is off by a mean of 10 kJ/mol (6.3%), and most on Si2H6, whose saddle lies under its products. Its changes between like molecules are 83% off, and too few are clear for a verdict.", "from_the_separate_reactants_to_the_saddle_without_tunnelling": {"enthalpy_at_298_K_kJ_per_mol": {"ωB97M-V": 285.3, "PBE0-D3(BJ)": 277.9, "r²SCAN-D4": 268.4, "ωB97M(2)": 285.5, "CCSD(T)": 283.4}, "agreement": "The 5 values agree on its sign. They span 17 kJ/mol, or 6% of ωB97M-V's.", "its_parts_kJ_per_mol": {"ωB97M-V electronic energy": 302.5, "spin–orbit shift": 0.0, "PBE0-D3(BJ) zero-point energy": -17.1, "heating to 298 K": -0.1}, "PBE0-D3(BJ)_entropy_at_298_K_J_per_mol_K": -2, "ωB97M-V_Gibbs_energy_at_1_bar_kJ_per_mol": {"298 K": 286, "500 K": 286, "700 K": 285}, "D3(BJ)_dispersion's_part_of_PBE0's_value_kJ_per_mol": -1.5}, "saddle_in_PBE0-D3(BJ)": {"imaginary_wavenumber_cm⁻¹": 1061, "breaking": [{"bond": "C–H", "length_Å": 1.724, "order": 0.27}, {"bond": "N–C", "length_Å": 1.606, "order": 0.79}], "forming": [{"bond": "N–H", "length_Å": 1.138, "order": 0.57}], "moving_hydrogen's_intrinsic_charge_e": 0.3, "centre's_intrinsic_charge_e": 0.29, "atoms_Å": "P 0.000 0.000 0.000; H -1.150 0.754 -0.354; H 0.631 0.222 -1.254; C -0.436 -2.676 -2.587; C -1.367 -1.781 -1.889; N -0.611 -1.603 -0.483; C -1.209 -2.381 0.620; C -2.480 -1.779 1.176; H 0.075 -2.251 -3.446; H 0.158 -2.238 -1.029; H -0.790 -3.687 -2.767; H -1.476 -0.769 -2.281; H -2.348 -2.184 -1.635; H -0.458 -2.479 1.406; H -1.389 -3.379 0.211; H -3.237 -1.652 0.401; H -2.894 -2.432 1.946; H -2.295 -0.804 1.633"}}, "rates": {"method": "Transition-state theory for this one path, with no tunnelling or recrossing. It's capped where the step or its reverse would outrun the collisions of hard spheres 5 Å across. It's the forward rate alone, in the high-pressure limit, so a small molecule at a reactor's pressure can be far slower, and a surface far faster. The rates aren't checked against measurements, and an error of 10 kJ/mol changes one 8-fold at 300 °C. The methods share their entropies, whose error can be tenfold too, and isn't in the spread.", "200 °C": {"log10_of_the_rate_per_s": {"ωB97M-V": -18.5, "PBE0-D3(BJ)": -17.7, "r²SCAN-D4": -16.7, "ωB97M(2)": -18.6, "CCSD(T)": -18.3}, "spread_across_methods_in_powers_of_ten": 1.9, "in_ωB97M-V": {"set_by": "the saddle", "ΔH_kJ_per_mol": 286, "log10_of_the_prefactor_of_exp(−ΔH/RT)_per_s": 13.0}}, "300 °C": {"log10_of_the_rate_per_s": {"ωB97M-V": -12.9, "PBE0-D3(BJ)": -12.3, "r²SCAN-D4": -11.4, "ωB97M(2)": -13.0, "CCSD(T)": -12.8}, "spread_across_methods_in_powers_of_ten": 1.6, "in_ωB97M-V": {"set_by": "the saddle", "ΔH_kJ_per_mol": 286, "log10_of_the_prefactor_of_exp(−ΔH/RT)_per_s": 13.1}}, "400 °C": {"log10_of_the_rate_per_s": {"ωB97M-V": -9.0, "PBE0-D3(BJ)": -8.4, "r²SCAN-D4": -7.7, "ωB97M(2)": -9.0, "CCSD(T)": -8.8}, "spread_across_methods_in_powers_of_ten": 1.3, "in_ωB97M-V": {"set_by": "the saddle", "ΔH_kJ_per_mol": 286, "log10_of_the_prefactor_of_exp(−ΔH/RT)_per_s": 13.2}}}, "species": [{"species": "PH2(NEt2)", "name": "(diethylamino)phosphine", "formula": "C4H12NP", "spin": "singlet", "starts_relaxed": {"by the learned potential": 32, "by DFT, until clearly higher": 3}, "in_PBE0-D3(BJ)": {"bonds_to_the_centre": [{"ligand": "H", "count": 1, "distances_Å": {"P–H": 1.435}, "bond_order": 0.93, "relaxed_force_constant_N_per_m": 294, "ligand's_intrinsic_charge_e": -0.06}, {"ligand": "H", "count": 1, "distances_Å": {"P–H": 1.419}, "bond_order": 0.95, "relaxed_force_constant_N_per_m": 324, "ligand's_intrinsic_charge_e": -0.03}, {"ligand": "NEt2", "count": 1, "distances_Å": {"P–N": 1.7}, "bond_order": 0.96, "relaxed_force_constant_N_per_m": 368, "ligand's_intrinsic_charge_e": -0.25}], "angles_degrees": {"H–P–H": [92], "H–P–N": [100, 103]}, "centre's_charge_e": {"intrinsic": 0.34, "Bader": 1.74}, "dipole_moment_D": 1.5, "highest_filled_level_eV": -6.51, "orbital_gap_eV": 6.28, "zero_point_energy_kJ_per_mol": 413.1, "entropy_at_298_K_J_per_mol_K": 377, "strongest_harmonic_infrared_bands_[cm⁻¹,km/mol]": [[1233, 62], [2281, 115], [2392, 78], [3123, 57], [3132, 50]], "atoms_Å": "P 0.000 0.000 0.000; H -0.800 0.933 -0.742; H 0.952 -0.099 -1.048; C -0.513 -1.887 -2.649; C -1.478 -1.784 -1.486; N -0.835 -1.464 -0.223; C -1.536 -1.953 0.956; C -2.885 -1.302 1.222; H -0.058 -0.924 -2.883; H 0.285 -2.597 -2.426; H -1.043 -2.227 -3.540; H -2.265 -1.055 -1.730; H -1.978 -2.750 -1.355; H -0.881 -1.802 1.817; H -1.663 -3.036 0.842; H -3.575 -1.454 0.390; H -3.345 -1.724 2.117; H -2.772 -0.227 1.377"}}, {"species": "PH2(NHEt)", "name": "(ethylamino)phosphine", "formula": "C2H8NP", "spin": "singlet", "starts_relaxed": {"by the learned potential": 32, "by DFT, until clearly higher": 3}, "in_PBE0-D3(BJ)": {"bonds_to_the_centre": [{"ligand": "H", "count": 1, "distances_Å": {"P–H": 1.422}, "bond_order": 0.95, "relaxed_force_constant_N_per_m": 321, "ligand's_intrinsic_charge_e": -0.03}, {"ligand": "H", "count": 1, "distances_Å": {"P–H": 1.434}, "bond_order": 0.93, "relaxed_force_constant_N_per_m": 297, "ligand's_intrinsic_charge_e": -0.06}, {"ligand": "NHEt", "count": 1, "distances_Å": {"P–N": 1.695}, "bond_order": 0.98, "relaxed_force_constant_N_per_m": 369, "ligand's_intrinsic_charge_e": -0.26}], "angles_degrees": {"H–P–H": [92], "H–P–N": [98, 102]}, "centre's_charge_e": {"intrinsic": 0.35, "Bader": 1.75}, "dipole_moment_D": 1.7, "highest_filled_level_eV": -7.0, "orbital_gap_eV": 6.71, "zero_point_energy_kJ_per_mol": 264.8, "entropy_at_298_K_J_per_mol_K": 322, "strongest_harmonic_infrared_bands_[cm⁻¹,km/mol]": [[487, 82], [1176, 95], [2289, 125], [2372, 75], [2978, 51]], "atoms_Å": "P 0.000 0.000 0.000; H -0.796 1.148 -0.269; H -0.538 -0.127 1.323; C 3.025 2.395 1.282; C 1.634 1.797 1.308; N 1.476 0.786 0.282; H 3.783 1.631 1.473; H 3.235 2.845 0.311; H 3.130 3.162 2.050; H 0.888 2.576 1.121; H 1.417 1.394 2.309; H 2.270 0.171 0.196"}}, {"species": "C2H4", "name": "ethylene", "formula": "C2H4", "smiles": "C=C", "spin": "singlet"}], "run_times": ["search over shapes, conformers and spins, with the learned potential OrbMol-v2, 3 runs (6 to 18 atoms): 14 to 50 s each on 4 vCPUs (AMD EPYC).", "PBE0-D3(BJ) relaxations and vibrations, in the DFT code (18 atoms): 115 s on 8 vCPUs (AMD EPYC).", "single points in four functionals, with PBE0's charges and bond orders, in the DFT code, 2 runs (18 atoms): 69 to 79 s each on 8 vCPUs (AMD EPYC).", "PBE0-D3(BJ) relaxations and vibrations, in the DFT code, 2 runs (6 to 12 atoms): 10 to 87 s each on 4 vCPUs (AMD EPYC).", "single points in four functionals, with PBE0's charges and bond orders, in the DFT code, 2 runs (6 to 12 atoms): 17 to 56 s each on 4 vCPUs (AMD EPYC).", "CCSD(T) in a triple-zeta basis, and MP2 in a quadruple-zeta one, in the DFT code, 2 runs (18 atoms): 151 to 162 s each on 16 vCPUs (AMD EPYC, Intel Xeon).", "CCSD(T) in a triple-zeta basis, and MP2 in a quadruple-zeta one, in the DFT code (12 atoms): 37 s on 8 vCPUs (AMD EPYC).", "CCSD(T) in a triple-zeta basis, and MP2 in a quadruple-zeta one, in the DFT code (6 atoms): 5 s on 4 vCPUs (AMD EPYC).", "search for the saddle point, with the learned potential OrbMol-v2 (18 atoms): 234 s on 4 vCPUs (AMD EPYC).", "PBE0-D3(BJ) saddle search and vibrations, in the DFT code (18 atoms): 100 s on 8 vCPUs (AMD EPYC)."]}